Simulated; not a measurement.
{"formula": "SrGaOsO5", "space_group": "C2/c", "property": "effective masses", "method": {"name": "r²SCAN without spin–orbit coupling or phonons, as the bare bands' conductivity masses, averaged over each edge's carriers at 300 K", "program": "The DFT code and BoltzTraP2 26.3.1", "known_error": "We have no test on magnets, whose masses depend strongly on the functional."}, "notes": ["A carrier's mass is the harmonic mean over directions.", "The distance to the next band is the least at one k-point, among the states within 0.1 eV of the edge.", "Spin–orbit coupling on its heavy atoms can change the masses markedly.", "The moments are held in their order, which a real crystal may have lost at 300 K. Another order, even of nearly the same energy, can halve or double a heavy mass.", "The remaining notes are on the crystal's structure and ground state.", "With spin–orbit coupling a gap in r²SCAN is usually too narrow, so it needn't be nearer the real one than the gap without.", "The magnetic orders were compared without spin–orbit coupling, which is strong on Os, and can change which is lowest.", "r²SCAN can choose the wrong magnetic order, or give one to a crystal that really has none."], "caution": "Some of these results are doubtful; see the notes after them.", "structure": {"cell": {"a": 6.808, "b": 9.193, "c": 7.308, "beta": 113.89}, "sites": [["Sr", "4e", 0, 0.3337, 0.25], ["Ga", "4e", 0, 0.6909, 0.25], ["Os", "4a", 0, 0, 0], ["O", "4e", 0, 0.0562, 0.25], ["O", "8f", 0.0995, 0.1998, 0.5952], ["O", "8f", 0.199, 0.4372, 0.9218]], "relaxed_in": "r²SCAN", "starting_structure": "a calculated one from the Alexandria database"}, "values": {"electron_mass_mₑ": 1.7, "electron_masses_by_direction_mₑ": {"along c": 0.64, "normal to the bc plane": 9.1, "along b": 12}, "electron_density_of_states_mass_mₑ": 5.4, "effective_density_of_conduction_states_at_300_K_per_cm3": 3.1e+20, "distance_to_the_next_conduction_band_of_its_spin_eV": 0.0, "hole_mass_mₑ": 2.4, "hole_masses_by_direction_mₑ": {"at 3° from c": 0.89, "at 3° from the normal to the bc plane": 9.5, "along b": 39}, "hole_density_of_states_mass_mₑ": 8.0, "effective_density_of_valence_states_at_300_K_per_cm3": 5.7e+20, "distance_to_the_next_valence_band_of_its_spin_eV": 0.0}, "ground_state": {"method": "r²SCAN", "program": "dft", "energy_above_hull_meV_per_atom": 0, "magnetic_order": "antiferromagnetic"}, "notes_on_the_results": {"notes": ["Two bands of one spin meet at the valence top, to within 5 meV.", "The gap of these bands, 1.29 eV, is well under HSE06's, 2.50, so their edges may be other states than the real ones, or have other shapes.", "The magnetic cell is twice as large as the crystal's primitive cell. That folds the bands, so the next band can be the same one, brought from another wavevector.", "The remaining notes are on the crystal's structure and ground state.", "The ground state's band edges weren't searched for again with spin–orbit coupling, so its gap with that may be too wide.", "Without a U, the gap in r²SCAN of a compound with moments on an open d shell can be several times too narrow."]}, "run_times": {"this_property": ["r²SCAN single point with band energies, 5 runs (32 atoms, 96 k-points, spin-polarised): from 24 s (bands at 50 k-points) to 5.0 min (bands at 320 k-points) on 16 vCPUs, summing to 11 min.", "BoltzTraP2, band interpolation and Boltzmann transport (32 atoms, 24 bands, 554 irreducible k-points): 10 s on 4 vCPUs (AMD EPYC).", "Together these used 3.1 vCPU-hours."]}}